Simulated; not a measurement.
{"formula": "KNaAgSb", "space_group": "P2_1/m", "property": "effective masses", "method": {"name": "r²SCAN+rVV10 without spin–orbit coupling or phonons, as the bare bands' conductivity masses, averaged over each edge's carriers at 300 K", "program": "The DFT code and BoltzTraP2 26.3.1", "known_error": "In our tests against HSE06 with spin–orbit coupling, r²SCAN's mean masses were 8% off for the electrons of 12 semiconductors and 13% off for the holes of nine, which were mostly too light."}, "notes": ["A carrier's mass is the harmonic mean over directions.", "The distance to the next band is the least at one k-point, among the states within 0.1 eV of the edge.", "Spin–orbit coupling on its heavy atoms can change the masses markedly.", "Coordinates of k are in the reciprocal axes of the conventional cell.", "The remaining notes are on the crystal's structure and ground state.", "Without spin–orbit coupling, a narrow gap in r²SCAN+rVV10 of a compound of Sb, Te, Hg or Tl can be too wide as well as too narrow."], "structure": {"cell": {"a": 5.949, "b": 5.846, "c": 6.93, "beta": 102.46}, "sites": [["K", "2e", 0.4386, 0.25, 0.82], ["Na", "2e", 0.814, 0.25, 0.4987], ["Ag", "2a", 0, 0, 0], ["Sb", "2e", 0.2503, 0.25, 0.2969]], "relaxed_in": "r²SCAN+rVV10", "starting_structure": "a calculated one from the Open Quantum Materials Database"}, "values": {"electron_mass_mₑ": 0.33, "electron_masses_by_direction_mₑ": {"along b": 0.16, "at 5° from c": 0.64, "at 5° from the normal to the bc plane": 0.94}, "electron_density_of_states_mass_mₑ": 0.45, "effective_density_of_conduction_states_at_300_K_per_cm3": 7.6e+18, "conduction_bottom_at": "Γ", "distance_to_the_next_conduction_band_eV": 0.52, "hole_mass_mₑ": 1.3, "hole_masses_by_direction_mₑ": {"along b": 0.95, "at 6° from the normal to the ab plane": 1.0, "at 6° from a": 3.2}, "hole_density_of_states_mass_mₑ": 2.4, "effective_density_of_valence_states_at_300_K_per_cm3": 9.5e+19, "valence_top_at": "zone-boundary point k = (0, 0, 0.5)", "distance_to_the_next_valence_band_eV": 0.0}, "ground_state": {"method": "r²SCAN+rVV10", "program": "dft", "energy_above_hull_meV_per_atom": 5, "magnetic_order": "none"}, "run_times": {"this_property": ["r²SCAN+rVV10 single point with band energies (8 atoms, 40 k-points, bands at 66 k-points): 11 s on 4 vCPUs (AMD EPYC).", "r²SCAN+rVV10 single point with band energies, 5 runs (8 atoms, 40 k-points): from 7 s (bands at 107 k-points) to 9 s (bands at 320 k-points) on 16 vCPUs (AMD EPYC), summing to 41 s.", "BoltzTraP2, band interpolation and Boltzmann transport (8 atoms, 5 bands, 696 irreducible k-points): 30 s on 4 vCPUs (AMD EPYC).", "Together these used 14 vCPU-minutes."]}}